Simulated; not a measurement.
{"formula": "MnFe4B2P", "space_group": "I4/mcm", "property": "vacancy", "of": {"defect": "P vacancy", "charge": 0}, "method": {"name": "r²SCAN supercell, relaxed in a fixed cell", "program": "dft", "known_error": "In 25 pure metals the vacancy's energy was 0.3 eV from the measured one on average and up to 1.1 eV off; no alloy or metallic compound was checked, and of magnetic compounds only two oxides, whose O vacancies were 0.3 and 0.9 eV too high."}, "notes": ["It is in a ferromagnetic supercell of 80 atoms that repeats every 10.1 Å.", "In the compound the chemical potential of P is at most its element's, and wherever it is lower, the vacancy costs less by as much.", "The remaining notes are on the crystal's structure and ground state.", "r²SCAN puts the magnetic metals Cr, Fe and Co too low in energy beside many of their compounds, so one that has been made can seem unstable, most of all where that element is among its competing phases.", "r²SCAN can give a metal moments that are too large, or that the real one lacks, and can choose the wrong order."], "structure": {"cell": {"a": 5.515, "c": 10.255}, "sites": [["Mn", "4c", 0, 0, 0], ["Fe", "16l", 0.1686, 0.6686, 0.1407], ["B", "8h", 0.3829, 0.8829, 0], ["P", "4a", 0, 0, 0.25]], "relaxed_in": "r²SCAN", "starting_structure": "a calculated one from the Materials Project"}, "values": {"formation_energy_with_its_atom_put_in_its_element_eV": 2.55, "the_same_with_no_atom_moved_eV": 2.82, "element_as": "black P (space group Cmce; measured enthalpies usually start from red P or else from white P, which lies higher)", "change_of_net_moment_muB": 1.9}, "ground_state": {"method": "r²SCAN", "program": "dft", "energy_above_hull_meV_per_atom": 38, "magnetic_order": "ferromagnetic"}, "notes_on_the_results": {"notes": ["Relaxing moves the nearest atoms: 8 Fe by 0.07 Å inwards; 2 Mn by 0.02 Å outwards.", "A learned potential (PET-OMat) gave DFT its first guess, and found no other low minimum by pushing the atoms around this vacancy."]}, "run_times": {"this_property": ["The learned potential PET-OMat, relaxations of a supercell with a vacancy (79 atoms, 1 defect position): 45 s on 16 vCPUs (AMD EPYC).", "r²SCAN relaxation in a fixed cell, 2 runs (3×3×3 k-mesh, spin-polarised): 92 s (79 atoms, 5 steps) and 99 s (80 atoms, 4 steps) on 16 vCPUs (AMD EPYC).", "r²SCAN single point, 3 runs (spin-polarised): from 61 s (79 atoms, 3×3×3 k-mesh) to 4.6 min (79 atoms, 192 k-points) on 16 vCPUs (AMD EPYC), summing to 8.0 min.", "r²SCAN single point (16 atoms, 135 k-points, spin-polarised): 23 s on 4 vCPUs (AMD EPYC).", "Together these used 3.2 vCPU-hours.", "Its runs, timed or not, include those on the perfect crystal, but not any shared ones behind its element's energy."]}}